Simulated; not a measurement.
{"formula": "CrF3", "space_group": "P4/mbm", "property": "magnetocrystalline anisotropy and orbital moments", "method": {"name": "r²SCAN with spin–orbit coupling, in the projected form, by second variation, without the spins' canting", "program": "dft", "known_error": "On insulators with first-row d³ or high-spin d⁵ ions in our tests, it missed the measured anisotropy by up to 0.35 meV per magnetic atom. On eight of those in the DFT code, second variation missed by up to 0.13 meV, which was half of that crystal's measured value, and gave the wrong sign for one with a tiny anisotropy. r²SCAN has no unique form for spins that can tilt. On 60 random magnets with small cells, in the DFT code but with older PAW data and coarser k-meshes, the spin–orbit part in its multicollinear form, which we trust less, differed from the projected form's by a median of 21%, and had the other sign for 6."}, "notes": ["Spin–orbit coupling is added to the collinear state by second variation. In r²SCAN the spin moments within atomic spheres are Cr ±2.37 μB. This calculation leaves out the U, so its moments and gap differ from the ground state's. Without spin–orbit coupling, and on a rough k-mesh, the gap is about 2.8 eV.", "The anisotropy is for 0 K, and includes the dipolar energy. We haven't tested the orbital moments against measurements.", "The remaining notes are on the crystal's structure and ground state.", "In our tests on five chlorides and bromides, the gap in r²SCAN with a U was up to 1.5 eV too narrow. We have tested no fluoride, whose gap may be several eV too narrow.", "r²SCAN+U can choose the wrong magnetic order, or give one to a crystal that really has none."], "caution": "Some of these results are doubtful; see the notes after them.", "structure": {"cell": {"a": 5.25, "c": 3.806}, "sites": [["Cr", "2a", 0, 0, 0], ["F", "2b", 0, 0, 0.5], ["F", "4g", 0.1914, 0.6914, 0]], "relaxed_in": "r²SCAN+U (U = 1 eV on Cr)", "starting_structure": "a guess, made by putting other elements into another crystal's structure, and relaxing or resizing it with learned potentials"}, "values": {"anisotropy_constant_MJ_per_m3": 0.015, "anisotropy_energy_meV_per_magnetic_atom": 0.005, "easy_axis": "c", "direction_is_clear_of_the_known_error": false, "orbital_moments_μB": {"spins along c": {"Cr": -0.026}, "spins along a": {"Cr": -0.027}}}, "ground_state": {"method": "r²SCAN+U", "program": "dft", "energy_above_hull_meV_per_atom": 22, "magnetic_order": "antiferromagnetic"}, "notes_on_the_results": {"notes": ["In the calculated order, spins are opposed in all of the Cr–Cr pairs at 3.71 Å and in all at 3.81 Å. The real crystal's pattern can be another.", "The easy axis comes out as c. Spins at right angles to it, along a, cost 0.0050 meV per magnetic atom more, so K = 0.0151 MJ/m³, to within about 0.0001 from the k-points and their smearing. K is less than semilocal functionals usually miss by in an insulator, so which direction is easier isn't settled.", "In meV per magnetic atom, the energy along a less that along c is made of +0.0032 from spin–orbit coupling in second variation and +0.0018 from the dipolar fields between the atoms (without a sample's shape). Half the change in each element's spin–orbit energy is Cr +0.0031, F +0.0000. That splits what two elements cause together equally between them, and would add up to the first part if second order were exact.", "Orbital moments are means over a site's atoms, projected on orthogonalised (Löwdin) atomic orbitals, in second variation, and positive where parallel to the atom's spin.", "The dipolar part is summed over the spin density of the run without spin–orbit coupling. It leaves out each atom's field on itself, taking an atom to be all the points that lie nearest to it. With touching spheres as the atoms, it would be +0.0016 meV per magnetic atom, in place of +0.0018.", "In its projected form, r²SCAN sees the spin density only along the direction that is being tested, so a tilt of the spins away from that direction has no exchange field. Symmetry lets the spins cant when they lie along some of these directions. The projected form leaves out the energy of that canting, which can exceed the whole anisotropy, and reverse its sign. Second variation in the multicollinear form, which includes canting but can also give an ion a false anisotropy, above all one of spin ½, would make the whole energy along a less that along c −0.0087 meV per magnetic atom, in place of +0.0050, and a the easiest direction.", "The finest k-mesh has 600 points, with a smearing of 0.05 eV. The directions are compared by their free energies at that smearing. The PAW data and the cutoff, of 627 eV, are the defaults of the DFT code.", "The remaining notes are on the crystal's structure and ground state.", "The crystal lies 22 meV per atom above another structure of this formula, a measured one (COD 2102652) in space group R-3c."]}, "run_times": {"this_property": ["r²SCAN single point (16 atoms, 75 k-points, spin-polarised): 6 s on 4 vCPUs (Intel Xeon).", "NumPy and SciPy, dipolar sum over the spin density: 5 s on 4 vCPUs (Intel Xeon).", "r²SCAN single point with force-theorem magnetic anisotropy, continued from the converged state, 2 runs (16 atoms, 75 k-points, 600-point k-mesh for the non-self-consistent bands, spin-polarised): 79 s to 2.1 min each on 4 vCPUs (Intel Xeon).", "Together these used 14 vCPU-minutes."]}}